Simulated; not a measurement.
{"formula": "Y3Mg3Ir2Pd", "space_group": "P-62m", "property": "surface energy and work function", "of": {"face": "(1 0 -1 0)", "termination": "half a plane of YMgPd, with Mg at 1.58 Å beneath it as cut"}, "method": {"name": "r²SCAN on a slab", "program": "dft", "known_error": "In our r²SCAN tests, work functions were 0.2 eV too low on average and up to 0.7 (37 faces of 16 crystals), and five elements' mean surface energies within 21% of measurement; compounds' are untested."}, "notes": ["The surface stress is rough: in our test on one face of a metal, it went from 0.8 to 1.9 N/m with the mesh and the thickness.", "The cut leaves half of one plane on each side, and a face that ends in a whole plane can have very different values.", "The cut breaks 20.5 Y–Mg (3.17 to 3.33 Å), 6.8 Mg–Mg (3.16 Å), 6.8 Mg–Pd (2.70 Å), 6.8 Y–Ir (2.98 Å), 3.4 Mg–Ir (2.82 Å) and 3.4 Y–Pd (3.07 Å) bonds per nm², for the two new faces together.", "The slab is bare and stoichiometric. A learned potential (PET-OMat) chose its cut and starting positions, from which r²SCAN relaxed it. A reconstruction may have been missed, and no other thickness was tried.", "The values leave out spin–orbit coupling."], "values": {"surface_energy_J_per_m2": 1.28, "work_function_eV": 3.13, "tensile_surface_stress_averaged_over_directions_N_per_m": 1.2, "outer_atoms_move_out_from_slab_middle_A": {"Mg": -0.1, "Y": -0.36, "Pd": -0.2}}, "structure": {"cell": {"a": 7.364, "c": 3.981}, "sites": [["Y", "3f", 0.4168, 0, 0], ["Mg", "3g", 0.752, 0, 0.5], ["Ir", "2d", "1/3", "2/3", 0.5], ["Pd", "1a", 0, 0, 0]], "relaxed_in": "r²SCAN", "starting_structure": "a calculated one from the Open Quantum Materials Database", "slab": {"atoms": 36, "thickness_A": 12.8, "surface_cell": {"a": 3.98, "b": 14.73, "gamma": 90.0}}}, "ground_state": {"method": "r²SCAN", "program": "dft", "energy_above_hull_meV_per_atom": 0, "magnetic_order": "none"}, "notes_on_the_results": {"notes": ["Another cut of this face gives 1.25 J/m²."]}, "run_times": {"this_property": ["The learned potential PET-OMat, first guess at the structure, which DFT may not use (9 atoms): 6 s on 4 vCPUs (AMD EPYC).", "The learned potential PET-OMat, screening and relaxations of candidate slabs, 3 runs (at most 112 atoms): from 20 s (1 face) to 3.6 min (10 faces) on 16 vCPUs (AMD EPYC), summing to 4.6 min.", "r²SCAN relaxation in a fixed cell, 5 runs (cell with vacuum): from 32 s (27 atoms, 25 k-points, 4 steps) to 3.2 min (54 atoms, 20 k-points, 5 steps) on 16 vCPUs (Intel Xeon), summing to 7.6 min.", "r²SCAN single point, 7 runs: from 34 s (27 atoms, 64 k-points, cell with vacuum) to 4.2 min (54 atoms, 42 k-points, cell with vacuum) on 16 vCPUs (Intel Xeon), summing to 12 min.", "r²SCAN single point, 3 runs (9 atoms): from 45 s (1,088 k-points) to 2.8 min (1,260 k-points) on 4 vCPUs (Intel Xeon), summing to 6.3 min.", "Together these used 6.9 vCPU-hours.", "These runs were for 5 cuts of its faces together."]}}